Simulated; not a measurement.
{"fragment": "CHCO", "formula": "C2HO", "face": "Rh(211)", "about": "Part of a network of reactions for the thermal atomic layer deposition of Rh on itself. The slab was cut from the crystal at rev-vdW-DF2's lattice (a = 3.811 Å), and is 8.4 Å thick, with its lowest 50% of atoms held. It has (111) terraces three atoms wide, between (100) steps. In rev-vdW-DF2's tests of this slab with Cl, CO and an adatom, a finer k-mesh than the energies' moved an energy of adsorption by up to 0.02 eV (1.3%), a wider cell (where the site was the same) by 0.006 eV (0.4%), and more held layers by 0.03 eV (1.7%), where the percentages are of those energies' mean size. The clean slab has no moment in rev-vdW-DF2, but r²SCAN+rVV10 has a magnetic state that is 2 meV an atom lower, which isn't used.", "method": "Plane-wave PAW DFT. rev-vdW-DF2 made the structures and vibrations, from starts that learned potentials proposed, and r²SCAN+rVV10, optB88-vdW and RPBE are single points on those structures. optB88-vdW is close kin to rev-vdW-DF2, so their agreement shows little, and RPBE has no dispersion, so it binds large fragments too weakly. A star marks what is adsorbed. Each fragment is alone in its cell on a clean face, where a film that grows is crowded and rough. Energies are electronic, with no zero-point energy unless they say so. The slab is Rh72, with its lowest 36 atoms held, in a cell of 1.07 nm² by 25 Å, with a dipole correction. Its k-mesh is 2×2 shifted for structures and 3×3 for energies, which are extrapolated from a Gaussian smearing of 0.2 eV. Each energy had a search for lower electronic states. rev-vdW-DF2's also tested for a magnet, and the other methods have spin only where it found one. Free molecules and solids were relaxed in rev-vdW-DF2 too, in cells and meshes of their own, and each method has one cutoff for them and the slab. Atoms count as bonded within 1.22 times the sum of their covalent radii plus 0.1 Å, and hollows of different stacking aren't told apart. Wavenumbers are with the slab held still, so by the reduced mass the stretch of a bond to one of its atoms is too low, by up to about half where that atom is much the lighter.", "search": "The learned potential PET-MAD relaxed 112 starts, which were made by docking it at random sites. It then tried 64 changes to the lowest. Another learned potential relaxed 144 more starts. DFT relaxed 5 of the proposed structures.", "known_errors": ["Against 9 binding energies of H, O and small molecules on Ru, Rh and Ir, derived from measurements, the mean absolute error was 0.33 eV (29% of the mean size) in rev-vdW-DF2, 0.49 (43%) in r²SCAN+rVV10, 0.33 (29%) in optB88-vdW and 0.29 (25%) in RPBE. In rev-vdW-DF2, all of them were too strong. RPBE's error is mostly that of NH₃ and two alkanes, which it binds too weakly or not at all. In rev-vdW-DF2, 7 differences between them of over 0.2 eV (0.61 on average) were 25% off, and 100% had the right sign. So rev-vdW-DF2 missed our pass mark (0.2 eV and 25%, with differences under 50% off and 85% right in sign). Trends between faces are barely tested. No measured case had a halogen, a precursor or a large ligand, or was on Mo or a compound.", "A random 75 early fragments were searched again, about three times as hard and from another seed. In rev-vdW-DF2 that found a state over 0.1 eV lower (3% of a mean formation energy) in 6 of them, by at most 0.8 eV. The larger ones among them had had about 50 to 65 starts on PET-MAD, where later ones have 112."], "formation_energy_eV": {"reaction": "2 CH4(g) + H2O(g) → CHCO* + 4.5 H2(g)", "rev-vdW-DF2": 1.91, "r²SCAN+rVV10": 2.02, "optB88-vdW": 1.96, "RPBE": 3.04, "range": "1.13 eV, 51% of their mean size (0.11 eV without RPBE)", "signs": "agree"}, "in_rev-vdW-DF2": {"bonded": "C to 2 Rh; C to 3 Rh; O to 1 Rh", "bonds_to_the_slab_Å": {"C1–Rh(s)": [2.02, 2.03], "C3–Rh(s)": [2.18, 2.18, 2.47], "O4–Rh(s)": [2.07]}, "own_bonds_Å": {"C1–H2": 1.1, "C1–C3": 1.44, "C3–O4": 1.29}, "bader_charge_e": -0.61, "bader_charges_e": {"C1": -0.23, "H2": 0.07, "C3": 0.54, "O4": -1.0}, "work_function_eV": {"clean": 5.15, "with_it": 5.12}, "d_band_centre_of_the_bonded_atoms_when_clean_eV": -1.76, "largest_move_of_a_slab_atom_Å": 0.1, "wavenumbers_cm-1": "137 259 328 329 387 449 633 725 993 1027 1308 2956", "poses_and_their_eV_above_it_on_the_structures_mesh": [["C to 2 Rh; C to 3 Rh; O to 1 Rh", 0.0], ["C to 2 Rh; C to 1 Rh; O to 1 Rh", 0.16], ["C to 3 Rh; H to 1 Rh; C to 2 Rh", 0.38], ["C to 2 Rh (×2); O to 2 Rh", 0.39], ["C to 2 Rh; C to 1 Rh", 0.41]], "structure_Å": "C1 0.00 0.00 1.08; H2 -0.02 -0.02 2.19; C3 0.82 1.00 0.45; O4 1.52 1.87 1.09; Rh(s) -1.74 0.00 0.05; Rh(s) 0.35 -1.71 0.05; Rh(s) 1.79 0.09 -1.28; Rh(s) -0.27 1.78 -1.28; Rh(s) 2.20 2.70 -0.68"}, "run_times": ["a search for a fragment's poses with the learned potential PET-MAD (76 atoms): 368 s on 16 vCPUs (AMD EPYC).", "relaxations with a learned potential, and not DFT (76 atoms): 16 s on one shared H100.", "rev-vdW-DF2 relaxation of a slab, 6 runs (72 to 76 atoms): 34 to 282 s each on 16 vCPUs (AMD EPYC, Intel Xeon).", "rev-vdW-DF2 single point on a slab, with a search for lower electronic states, 3 runs (72 to 76 atoms): 25 to 363 s each on 16 vCPUs (AMD EPYC).", "r²SCAN+rVV10 single point on a slab, with a search for lower electronic states, 2 runs (72 to 76 atoms): 122 to 267 s each on 16 vCPUs (AMD EPYC).", "optB88-vdW single point on a slab, with a search for lower electronic states, 2 runs (72 to 76 atoms): 38 to 96 s each on 16 vCPUs (AMD EPYC).", "RPBE single point on a slab, with a search for lower electronic states, 2 runs (72 to 76 atoms): 29 to 186 s each on 16 vCPUs (AMD EPYC, Intel Xeon).", "rev-vdW-DF2 force constants of an adsorbate by finite differences in the DFT code (76 atoms): 403 s on 16 vCPUs (AMD EPYC)."]}